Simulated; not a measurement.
{"formula": "Bi3GaS6", "space_group": "Cmc2_1", "property": "band gap", "method": {"name": "HSE06, without phonons or spin–orbit coupling, but for the values that name the coupling", "program": "dft", "known_error": "In our tests on 56 compounds of Tl, Pb or Bi, HSE06 without spin–orbit coupling missed the measured gap by 0.5 eV on average, and was usually too wide."}, "notes": ["HSE06's band edges were sought on its k-mesh, at points where the ground state's bands lie at or near their edges, and where its own levels pointed to a narrower gap. So a place that symmetry doesn't fix is usually taken from those bands, and is only rough.", "The change that spin–orbit coupling makes to the gap is from HSE06 made self-consistent with it.", "In our tests on 16 gaps under 4 eV, HSE06 with the coupling was 0.2 eV narrower than measured on average, and it can be 1 eV narrower in an ionic crystal.", "Coordinates of k are in the reciprocal axes of the conventional cell."], "structure": {"cell": {"a": 10.984, "b": 13.597, "c": 6.538}, "sites": [["Bi", "4a", 0, 0.1019, 0], ["Bi", "8b", 0.1861, 0.3959, 0.0706], ["Ga", "4a", 0, 0.3022, 0.6146], ["S", "4a", 0, 0.2798, 0.2744], ["S", "4a", 0, 0.4553, 0.7572], ["S", "8b", 0.1608, 0.028, 0.2877], ["S", "8b", 0.1639, 0.2353, 0.7826]], "relaxed_in": "r²SCAN+rVV10", "starting_structure": "a calculated one from the Alexandria database"}, "values": {"band_gap_eV": 2.14, "gap_type": "indirect", "valence_top_at": "zone-boundary point k = (0.5, 0.5, 0.5)", "conduction_bottom_at": "near k = (0, 0, 0.43)", "least_direct_gap_eV": 2.3, "least_direct_gap_at": "zone-boundary point k = (0, 1, 0)", "band_gap_with_spin_orbit_eV": 1.51, "least_direct_gap_with_spin_orbit_eV": 1.63}, "ground_state": {"method": "r²SCAN+rVV10", "program": "dft", "energy_above_hull_meV_per_atom": 34, "band_gap_eV": 1.72, "band_gap_with_spin_orbit_eV": 1.21, "magnetic_order": "none"}, "run_times": {"this_property": ["HSE06 single point with band energies (20 atoms, 36 k-points, bands at 8 k-points): 60 s on 32 vCPUs (AMD EPYC).", "HSE06 single point with band energies (20 atoms, 8 k-points, bands at 4 k-points): 48 s on 16 vCPUs (AMD EPYC).", "HSE06+SOC single point with band energies (20 atoms, 8 k-points, bands at 4 k-points): 3.2 min on 32 vCPUs (AMD EPYC).", "Together these used 2.5 vCPU-hours."]}}